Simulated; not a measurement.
{"formula": "PrP3O9·3H2O", "space_group": "P-6", "property": "lattice thermal conductivity", "of": {"temperature_K": 300}, "method": {"name": "harmonic phonons by finite displacements in r²SCAN", "program": "Our DFT code for the forces and phonopy 4.13 for the interpolation, with our own scripts for the force constants and sums", "known_error": "In our tests of r²SCAN, 11 of 136 crystals with a measured structure had an imaginary mode, and in 7 crystals whose lowest mode was at 20i to 73i cm⁻¹, VASP's lay within 9 cm⁻¹ of it."}, "notes": ["Our tests of these vibrations against measurement had no crystal with a partly filled 4f shell in the core.", "The remaining notes are on the crystal's structure and ground state.", "Pr is calculated as trivalent, with its 4f electrons held in the core, so their moment and levels are left out. Its PAW file is pslibrary's, regenerated with an added f projector that was set by agreement with VASP.", "Pr's filled 4f level can really lie above the anions' bands, and narrow the gap greatly.", "The gap in r²SCAN is usually too narrow, unless a real 4f level lies inside it."], "caution": "Some of these results are doubtful; see the notes after them.", "values": {"conductivity_W_per_m_K": null}, "structure": {"cell": {"a": 6.672, "c": 6.137}, "sites": [["Pr", "1a", 0, 0, 0], ["H", "6l", 0.0402, 0.4929, 0.1242], ["P", "3k", 0.386, 0.279, 0.5], ["O", "3j", 0.0325, 0.3999, 0], ["O", "3k", 0.476, 0.0974, 0.5], ["O", "6l", 0.2668, 0.2617, 0.2905]], "relaxed_in": "r²SCAN", "starting_structure": "a calculated one from the Materials Project"}, "ground_state": {"method": "r²SCAN", "program": "our DFT code", "energy_above_hull_meV_per_atom": 30, "magnetic_order_without_4f_moments": "none"}, "notes_on_the_results": {"notes": ["No conductivity was calculated, since the Boltzmann equation needs every phonon to be real.", "There are imaginary modes at 1 of the 4 wavevectors that were calculated. The lowest calculated mode is 44i cm⁻¹ at M. It has 92% of its kinetic energy on O. H moves furthest. So the crystal would distort at 0 K, unless zero-point motion prevents it. Heat can make such a structure stable, which harmonic phonons can't show."]}, "run_times": {"this_property": ["Our DFT code, r²SCAN single point, 27 runs (22 atoms, 48 k-points): 15 to 20 s each on 4 vCPUs (AMD EPYC), summing to 7.9 min.", "Our DFT code, r²SCAN single point, 84 runs (44 atoms, 24 k-points): 8 to 16 s each on 16 vCPUs, summing to 16 min.", "Our DFT code, r²SCAN DFPT permittivity and Born charges with their ground state (22 atoms, 4×4×4 k-mesh): 76 s on 16 vCPUs (AMD EPYC).", "phonopy, phonon spectrum and thermal properties from given force constants (22 atoms): 8 s on 4 vCPUs (AMD EPYC).", "phonopy, phonon density of states from given force constants (22 atoms): 5 s on 4 vCPUs (AMD EPYC).", "Together these used 5.1 vCPU-hours."]}}